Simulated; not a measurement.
{"formula": "Ba3ZnPtO6", "space_group": "R-3c", "property": "point defect", "of": {"defect": "N on O's site"}, "method": {"name": "DD-RSH-CAM supercell at one k-point, with the atoms held where r²SCAN left them after a search in PBEsol, and corrected for its size", "program": "VASP 6.6.1, with our DFT code for the band gap and the permittivities, and pydefect 0.10.1 for the correction", "known_error": "Four deep acceptors' levels were 0.4 to 1.2 eV deeper than measured."}, "notes": ["Charges from +1 to −1 were calculated, in a supercell of 66 atoms whose images lie 10.1 Å apart. There, at one mean-value k-point, away from Γ, VASP relaxed ten defect structures with PBEsol, and then, with r²SCAN, the best at each charge that the defect held. A relaxation stops, often at its first step in the second functional, once it is predicted to gain under 4 meV more in the first or 8 meV in the second, and that gain is counted. One that runs out of steps may have up to 50 meV left. The size correction (after Kumagai and Oba) uses a static permittivity of 15.1 to 15.2 by axis.", "Each charge's spin was chosen at a k-point that splits degenerate levels, and in PBEsol unless another came close there, so a higher one may be the true one. Only the nearest neighbours are listed, so longer bonds may be left out.", "The remaining notes are on the crystal's structure and ground state.", "In our tests on compounds of Rh, Ir, Pd, Pt or Au with oxygen or a halogen, the gap in r²SCAN was typically 30 to 50% narrower than HSE06's, which may itself be too wide.", "With spin–orbit coupling a gap in r²SCAN is usually too narrow, so it needn't be nearer the real one than the gap without."], "caution": "Some of these results are doubtful; see the notes after them.", "values": {"host_band_gap_eV": 5.54, "stable_charges": [1, 0, -1], "transition_levels": [{"charges": "+1/0", "above_valence_band_eV": 1.5, "below_conduction_band_eV": 4.04}, {"charges": "0/-1", "above_valence_band_eV": 2.82, "below_conduction_band_eV": 2.71}]}, "structure": {"cell": {"a": 10.118, "c": 11.49}, "sites": [["Ba", "18e", 0.3621, 0, 0.25], ["Zn", "6a", 0, 0, 0.25], ["Pt", "6b", 0, 0, 0], ["O", "36f", 0.0161, 0.1619, 0.3856]], "relaxed_in": "r²SCAN", "starting_structure": "a guess, made by putting other elements into another crystal's structure, and relaxing or resizing it with learned potentials"}, "ground_state": {"method": "r²SCAN", "program": "our DFT code", "energy_above_hull_meV_per_atom": 0, "magnetic_order": "none"}, "notes_on_the_results": {"notes": ["VASP then ran DD-RSH-CAM on three of the defect's structures and on the perfect cell, with the atoms held. Those are the states that were stable in r²SCAN or might become so, and the hybrid hasn't tested any other charge. The valence-band top is the perfect cell's highest level, moved by r²SCAN's step from its k-point to the true top, and the gap of 5.5 eV is DD-RSH-CAM's by our DFT code. These values leave out spin–orbit coupling, which narrows the ground state's gap by 0.10 eV. DD-RSH-CAM's share of exact exchange falls from 100% at short range to 21% at long range, which is the inverse of the crystal's electronic permittivity, and is half way between at 0.3 Å. Where a band edge is made of d levels whose shell isn't full, DD-RSH-CAM's gap can be far too wide: by 1 to 3 eV in the monoxides from MnO to NiO (Liu et al., 2020, J. Phys.: Condens. Matter 32, 015502). In our tests it is 0.7 eV too wide in TiO₂, whose shell is empty, and in LiCoO₂, whose cobalt has no moment, it is 6.5 eV where HSE06 gives 4.2.", "As the Fermi level rises through the gap, the defect's charge goes from +1 to 0, then −1. (+1/0) lies 1.50 eV above the valence-band top and 4.04 eV below the conduction-band bottom. (0/−1) lies 2.82 eV above the valence-band top and 2.71 eV below the conduction-band bottom.", "Counting from the valence-band top, the study from r²SCAN's energies, in HSE06's gap of 4.3 eV, has (+1/0) at 0.93 eV; (0/−1) at 1.88 eV. That puts (+1/0) 3.38 eV and (0/−1) 2.43 eV below HSE06's conduction-band bottom.", "At a charge of −1, it has 1 Zn at 1.99 Å, 1 Pt at 2.05 Å and 4 Ba at 2.61 to 2.88 Å, where O had 1 Pt at 2.04 Å, 1 Zn at 2.21 Å and 4 Ba at 2.62 to 2.85 Å. At a charge of 0, with one unpaired electron and 82% of the atoms' spin on one N, it has 1 Pt at 1.97 Å, 1 Zn at 2.06 Å and 4 Ba at 2.79 to 2.98 Å, where O had 1 Pt at 2.04 Å, 1 Zn at 2.21 Å and 4 Ba at 2.62 to 2.85 Å. At a charge of +1, with two unpaired electrons and 70% of the atoms' spin on one N, it has 1 Pt at 1.88 Å, 1 Zn at 2.24 Å and 4 Ba at 2.82 to 2.96 Å, where O had 1 Pt at 2.04 Å, 1 Zn at 2.21 Å and 4 Ba at 2.62 to 2.85 Å.", "At a charge of +1, DD-RSH-CAM leaves a force of 1.1 eV/Å, net of any in the perfect cell, on an atom, so that state might gain up to some tenths of an eV by relaxing."]}, "run_times": {"this_property": ["Our DFT code, r²SCAN DFPT permittivity and Born charges with their ground state (22 atoms, 32 k-points, further k-points of its own for the field's response): 16 s on 16 vCPUs (AMD EPYC).", "Our DFT code, RPA@r²SCAN dielectric matrix at one q-point with its ground state (22 atoms, 4 k-points, 1,417 empty bands, 150 eV screening cutoff): 77 s on 16 vCPUs (Intel Xeon).", "Our DFT code, DD-RSH-CAM single point (22 atoms, 3×3×3 k-mesh): 31 s on 16 vCPUs (AMD EPYC).", "Our DFT code, DD-RSH-CAM's screened stand-in single point with band energies (22 atoms, 3×3×3 k-mesh, bands at 1 k-point): 52 s on 16 vCPUs (AMD EPYC).", "Our DFT code, r²SCAN single point (22 atoms, 32 k-points): 15 s on 4 vCPUs (Intel Xeon).", "Our DFT code, HSE06 single point with band energies (22 atoms, 3×3×3 k-mesh, bands at 1 k-point): 57 s on 16 vCPUs (Intel Xeon).", "Our DFT code, r²SCAN single point with band energies (22 atoms, 54 k-points, bands at 4 k-points): 23 s on 4 vCPUs (Intel Xeon).", "Our DFT code, r²SCAN DFPT Γ-point phonons, permittivity and Born charges with their ground state (22 atoms, 32 k-points, further k-points of its own for the field's response): 36 s on 16 vCPUs (AMD EPYC).", "pydefect, finite-size charge corrections, 11 runs: 2 to 3 s each on 4 vCPUs, summing to 27 s.", "Its runs, timed or not, include those on the perfect crystal, and the semilocal search for the defect's structures."]}}